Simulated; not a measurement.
{"formula": "Cm4Po3S4", "space_group": "C2/m", "property": "magnetic ground state among collinear orders", "method": {"name": "r²SCAN+rVV10", "program": "dft", "known_error": "On compounds of Ce, Yb and the actinides in our tests, it told rightly whether a magnet has a net moment or is an antiferromagnet in 29 of 41, and gave moments to 30 of 43 that have no magnetic order."}, "notes": ["The moments are spins alone, and a site's is that within a sphere whose radius is about 0.4 of its atom's shortest bond.", "The values with spin–orbit coupling rest on a further run, with no atom moved and the spins started along c. All the others leave it out.", "Nearly all the compounds of Cm and Po from which the hull is built are copies of like elements' compounds, so a missing competing phase is likelier than usual.", "The ground state's two gaps alone don't show whether spin–orbit coupling has inverted the bands.", "Without spin–orbit coupling, the gap in r²SCAN+rVV10 of a compound of Pb, Bi or Po can be far wider than the real one, as it is in PbTe and Bi₂Te₃.", "With spin–orbit coupling a gap in r²SCAN+rVV10 is usually too narrow, unless the bands are inverted, so it needn't be nearer the real one than the gap without."], "caution": "Some of these results are doubtful; see the notes after them.", "values": {"magnetic_order": "antiferromagnetic", "kind_of_order_is_decided_in_this_method": true, "net_moment_μB_per_formula_unit": 0.0, "site_moments_μB": {"Cm": [6.67, -6.67]}, "with_spin_orbit": {"sizes_of_spin_moments_μB": {"Cm": 6.5}}, "without_it_on_the_same_k_points": {"sizes_of_spin_moments_μB": {"Cm": 6.67}}, "list_of_orders": [{"order": "the ground state's order (spins opposed in none of the Cm–Cm pairs at 4.16 Å, all at 4.22 Å, all at 4.30 Å, all at 4.61 Å, none at 5.23 Å and none at 5.36 Å)", "energy_meV_per_magnetic_atom": -16.7}, {"order": "spins opposed in none of the Cm–Cm pairs at 4.16 Å, all at 4.22 Å, none at 4.30 Å, all at 4.61 Å, all at 5.23 Å and none at 5.36 Å", "energy_meV_per_magnetic_atom": -15.6}, {"order": "spins opposed in all of the Cm–Cm pairs at 4.16 Å, none at 4.22 Å, all at 4.30 Å, all at 4.61 Å, none at 5.23 Å and all at 5.36 Å", "energy_meV_per_magnetic_atom": -14.5}, {"order": "spins opposed in none of the Cm–Cm pairs at 4.16 Å, all at 4.22 Å, none at 4.30 Å, none at 4.61 Å, all at 5.23 Å and none at 5.36 Å", "energy_meV_per_magnetic_atom": -13.5}, {"order": "spins opposed in all of the Cm–Cm pairs at 4.16 Å, all at 4.22 Å, all at 4.30 Å, all at 4.61 Å, all at 5.23 Å and all at 5.36 Å", "energy_meV_per_magnetic_atom": -12.8}, {"order": "parallel spins", "energy_meV_per_magnetic_atom": 0}]}, "structure": {"cell": {"a": 6.842, "b": 14.326, "c": 6.819, "beta": 101.48}, "sites": [["Cm", "8j", 0.2375, 0.3391, 0.7437], ["Po", "2a", 0, 0, 0], ["Po", "4i", 0.3587, 0, 0.6431], ["S", "4g", 0, 0.2768, 0], ["S", "4h", 0, 0.2149, 0.5]], "relaxed_in": "r²SCAN+rVV10", "starting_structure": "a guess, made by putting other elements into another crystal's structure, with its cell estimated from like compounds, by learned potentials and a fit to DFT's volumes"}, "ground_state": {"method": "r²SCAN+rVV10", "program": "dft", "energy_above_hull_meV_per_atom": 3}, "notes_on_the_results": {"notes": ["By their coarse meshes of k-points, the list's energies can be several meV off.", "Spins are parallel out to 4.16 Å, and opposed in all of the Cm–Cm pairs at 4.22 Å and in all at 4.27 Å. The spins form alternating (010) layers, 2.5 to 4.6 Å apart. The pairs that S bridges at over 140° are Cm–S–Cm at 5.23 Å (142°) and 5.36 Å (148°), all parallel.", "This is the lowest state found from 17 collinear starts. The list's distances and energies, per Cm, are from rougher runs with fewer k-points, on the structure relaxed from parallel spins. With the full k-points, and relaxed only where that promised a gain, this state lies 16.9 meV per Cm below parallel spins. Relaxing this order promised next to no gain, so its structure is the one to which the parallel start relaxed. The list leaves out further states, from −13.0 up."]}}